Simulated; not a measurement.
{"material": "amorphous SiO₂/largely crystalline HfO₂ with an oxide layer of 50% Bi and 50% Sc, at 3.6×10¹⁴ cations/cm²", "family": "thinner and thicker dipole layers between amorphous silica and largely crystalline hafnia", "design": {"dopant": "Sc", "codopant": "Bi", "share": 50, "cations": 4}, "added_cations_1e14_per_cm2": {"Bi": 1.81, "Sc": 1.81}, "method": "Learned potentials made this structure. NEP89 quenched the two films, and PET-MAD relaxed them, and then, with every mass set to 25 u, melted the middle of the stack at 5000 K, held it at 3200 K for 4.5 ps, cooled it to 1400 K in 9 ps and then to 100 K, and relaxed it. r²SCAN at 500 eV (PAW, Γ point, dipole correction) then relaxed it for up to 12 steps, towards 0.12 eV/Å. Atoms tagged 0 stayed where the potentials put them, and those tagged 2 moved as one body. The undoped stacks' and crystalline oxides' values were calculated beforehand in the DFT code, with the same PAW files. A threshold shift is the vacuum step of a blank, which is the same stack with a layer of HfO₂, less this stack's. The blank's layer has as many cations as this one. What HSE06 adds to the blank is taken from a blank with eight. No cell was tested for whether bonds still join the silica to the hafnia.", "check_against_measurements": "At this dose the method failed its check. With La, Al and Y, mean shifts from the blank were 0.165 V off, where predicting no shift gives 0.166, though the three came out in the measured order. From the stack with no layer, which wasn't the check's zero, they were 0.05 V off. The measured values were interpolated or scaled from other doses, and the other elements and quantities are unchecked at this one. No measured shift was compared for Bi. Measured with Sc alone, in other stacks: −0.05 V for a whole film of its oxide, with fixed charge taken out (Adachi et al., ECS Transactions 11(4), 157, 2007).", "limits": "There is no silicon channel, gate metal or fixed charge, and the layer was put at the interface by hand. The potentials have no explicit long-range electrostatics. PET-MAD's energies favour large dipoles more than r²SCAN's do, so it probably exaggerates differences between layers. The slab's free faces can set its gap. The melt's height is fixed by an assumed volume for each oxide, which the added thickness mostly repeats.", "note": "This is one small glass. Its step scatters from glass to glass by 0.6 to 1.2 V, depending on the layer, so only the mean of many is a prediction. A state's shares are as the DFT code divides it among the atoms, and another division would give other shares.", "zero_of_the_shifts": "The blank only adds HfO₂ to HfO₂, which should shift nothing, yet its vacuum step lies 0.21 ± 0.05 V from that of the stack with no layer, for an unknown cause. So the zero of these shifts is unsure by about that much, and those from the blank were mostly more negative than the measured ones.", "threshold_shift_of_all_cells_V": {"mean": -0.332, "standard_error": 0.062, "cells": 126, "mean_from_the_stack_with_no_layer": -0.119}, "r2SCAN": {"vacuum_step_hafnia_less_silica_eV": 0.908, "slab_gap_eV": 2.261, "highest_filled_state_shares": {"O": 0.95, "Si": 0.0, "Hf": 0.05, "Sc": 0.0, "Bi": 0.0}, "lowest_empty_state_shares": {"O": 0.44, "Si": 0.05, "Hf": 0.0, "Sc": 0.0, "Bi": 0.52}, "threshold_shift_V": -2.158, "largest_force_left_eV_per_angstrom": 0.107, "dopants": {"Bi": {"effective_coordination_number": 3.22, "oxygen_bond_angstrom": 2.161, "share_of_its_oxygens_on_Si": 0.71, "share_of_its_oxygens_on_Hf": 0.29}, "Sc": {"effective_coordination_number": 5.45, "oxygen_bond_angstrom": 2.114, "share_of_its_oxygens_on_Si": 0.33, "share_of_its_oxygens_on_Hf": 0.75}}, "Si_O_Si_bridges": 42, "oxygens_on_one_Si": 12, "O_O_bonds": 0}, "structure_from_the_learned_potentials": {"cell_angstrom": [10.5, 10.5, 28.0], "elements": "O O Si O O O O O O Si Si Si Si O O Si O Si O O O Si Si O O Si O O Si O O O O Si O Si Si O O Si O O O O O O O O Si O O O Si O O O O Si Si Si Si O Si Si O O O O O Si O O Hf O O Hf O Hf Hf O O O Hf Hf O O Hf O Hf O Hf O O O Hf O Hf O O O O O Hf O O O O O O O O O O O O O O O O Hf O O Hf Hf O O O Hf O O Hf Hf O O O Hf O O Hf Hf O Hf Hf Hf O O O O Sc O O Sc Bi Bi", "tags": "1100100101001000111011101110101010011110011010010110010101100001001110102121212121212111222222121111122122221112111121111112112222112222122121221111111111", "positions_angstrom": [[0.548, 3.015, 15.662], [4.382, 8.207, 10.118], [0.344, 5.976, 6.345], [9.718, 9.804, 5.534], [4.731, 3.504, 12.754], [4.152, 6.838, 8.032], [7.251, 0.693, 5.418], [0.225, 6.215, 10.197], [0.529, 8.757, 7.653], [7.28, 0.711, 11.359], [0.458, 9.596, 9.025], [3.5, 6.407, 6.605], [6.138, 7.281, 13.874], [6.832, 5.11, 6.895], [0.654, 3.058, 8.077], [5.507, 4.121, 6.764], [6.794, 0.24, 9.832], [9.041, 8.765, 11.248], [8.047, 5.603, 9.294], [6.113, 8.684, 8.038], [2.982, 1.641, 7.745], [5.629, 4.79, 12.331], [9.167, 5.939, 10.429], [4.323, 5.068, 6.148], [10.359, 8.851, 12.221], [1.232, 9.708, 11.806], [6.916, 4.109, 11.645], [5.189, 3.599, 8.272], [1.593, 1.87, 8.538], [5.562, 2.706, 5.892], [6.051, 5.655, 13.616], [8.28, 10.356, 7.622], [8.308, 1.975, 11.429], [6.818, 10.139, 8.305], [4.544, 0.043, 5.502], [1.945, 2.042, 11.615], [4.655, 1.89, 12.858], [5.963, 1.138, 12.21], [9.525, 9.292, 9.776], [5.759, 1.071, 6.055], [3.595, 9.379, 7.652], [5.092, 7.881, 12.71], [9.381, 4.551, 11.338], [9.48, 6.137, 7.275], [3.435, 1.444, 11.889], [8.721, 3.647, 7.626], [3.735, 7.748, 5.643], [1.556, 9.344, 10.223], [0.486, 8.895, 6.018], [2.162, 2.337, 9.993], [8.49, 7.257, 11.14], [1.92, 6.02, 6.823], [4.563, 8.34, 8.456], [6.544, 1.054, 15.401], [1.916, 9.595, 5.574], [7.683, 7.776, 13.676], [0.292, 7.362, 5.449], [4.204, 7.223, 11.491], [4.968, 1.253, 15.727], [8.717, 0.44, 6.15], [3.476, 9.358, 6.024], [0.119, 4.393, 5.867], [10.071, 3.192, 6.861], [8.348, 3.501, 12.082], [9.642, 1.796, 6.148], [0.574, 0.648, 8.649], [2.658, 6.79, 11.966], [0.915, 0.814, 11.831], [4.193, 1.473, 14.328], [8.234, 5.179, 7.762], [8.001, 9.858, 11.873], [5.866, 0.78, 7.651], [6.694, 6.011, 21.055], [8.736, 3.566, 13.629], [4.945, 7.124, 20.764], [6.366, 7.151, 17.337], [6.692, 4.638, 22.527], [10.285, 1.8, 17.099], [1.446, 3.347, 22.155], [0.53, 5.731, 13.617], [3.195, 4.638, 22.526], [4.95, 5.514, 17.006], [8.445, 8.597, 22.151], [1.361, 9.836, 18.41], [1.447, 9.852, 20.568], [4.887, 5.737, 11.23], [7.103, 1.93, 17.162], [10.186, 0.565, 18.97], [3.193, 6.011, 21.053], [3.194, 9.888, 22.527], [10.195, 0.764, 21.051], [10.194, 4.64, 22.528], [3.195, 2.197, 22.582], [6.695, 7.447, 22.58], [10.392, 7.065, 17.251], [1.446, 4.602, 20.571], [9.94, 4.421, 15.001], [1.403, 5.57, 16.843], [3.043, 3.175, 18.392], [1.792, 8.061, 17.528], [5.846, 7.608, 15.412], [8.443, 4.602, 20.572], [8.445, 3.347, 22.155], [10.126, 8.556, 18.612], [10.195, 2.199, 22.579], [3.194, 7.447, 22.578], [4.945, 1.876, 20.765], [10.195, 7.45, 22.579], [6.697, 8.675, 18.626], [0.09, 7.986, 15.223], [10.218, 5.834, 18.912], [8.443, 9.852, 20.567], [1.12, 0.386, 16.792], [2.208, 9.238, 12.96], [4.517, 8.0, 17.812], [3.163, 0.159, 18.981], [8.444, 7.126, 20.764], [3.159, 5.722, 18.92], [6.662, 0.636, 18.784], [4.941, 9.866, 18.425], [8.651, 0.474, 16.935], [6.992, 5.92, 18.79], [1.595, 7.535, 13.906], [6.694, 0.761, 21.054], [8.589, 3.109, 16.631], [5.111, 2.559, 16.748], [10.194, 9.89, 22.521], [1.446, 8.597, 22.151], [4.944, 9.849, 20.57], [1.446, 1.879, 20.764], [8.467, 9.648, 18.467], [1.502, 4.374, 18.52], [4.946, 4.6, 20.569], [6.695, 2.197, 22.581], [6.695, 9.888, 22.526], [4.945, 8.595, 22.153], [3.007, 7.053, 15.038], [8.444, 1.878, 20.763], [3.194, 0.761, 21.055], [3.204, 6.693, 16.987], [1.444, 7.127, 20.762], [4.819, 4.072, 18.384], [10.194, 6.012, 21.055], [4.946, 3.346, 22.153], [9.167, 5.584, 16.438], [6.742, 3.371, 18.563], [10.366, 3.221, 18.515], [1.56, 3.43, 12.233], [8.53, 4.508, 18.388], [4.49, 0.005, 16.6], [8.342, 8.128, 16.806], [1.149, 5.294, 11.754], [4.474, 1.953, 9.208], [8.734, 9.098, 14.927]]}, "structure_after_r2SCAN": {"cell_angstrom": [10.5, 10.5, 28.0], "elements": "O O Si O O O O O O Si Si Si Si O O Si O Si O O O Si Si O O Si O O Si O O O O Si O Si Si O O Si O O O O O O O O Si O O O Si O O O O Si Si Si Si O Si Si O O O O O Si O O Hf O O Hf O Hf Hf O O O Hf Hf O O Hf O Hf O Hf O O O Hf O Hf O O O O O Hf O O O O O O O O O O O O O O O O Hf O O Hf Hf O O O Hf O O Hf Hf O O O Hf O O Hf Hf O Hf Hf Hf O O O O Sc O O Sc Bi Bi", "tags": "1100100101001000111011101110101010011110011010010110010101100001001110102121212121212111222222121111122122221112111121111112112222112222122121221111111111", "positions_angstrom": [[0.965, 3.161, 15.387], [4.447, 8.286, 10.091], [0.344, 5.976, 6.345], [9.718, 9.804, 5.534], [4.868, 3.664, 12.627], [4.152, 6.838, 8.032], [7.251, 0.693, 5.418], [0.306, 6.33, 10.086], [0.529, 8.757, 7.653], [7.378, 0.782, 11.289], [0.458, 9.596, 9.025], [3.5, 6.407, 6.605], [6.451, 7.397, 13.735], [6.832, 5.11, 6.895], [0.654, 3.058, 8.077], [5.507, 4.121, 6.764], [6.82, 0.264, 9.804], [9.079, 8.787, 11.271], [8.082, 5.635, 9.277], [6.113, 8.684, 8.038], [2.984, 1.636, 7.718], [5.853, 4.892, 12.222], [9.264, 5.992, 10.352], [4.323, 5.068, 6.148], [10.432, 8.924, 12.19], [1.314, 9.743, 11.754], [7.094, 4.133, 11.542], [5.189, 3.599, 8.272], [1.602, 1.863, 8.523], [5.562, 2.706, 5.892], [6.345, 5.768, 13.474], [8.28, 10.356, 7.622], [8.458, 2.001, 11.278], [6.818, 10.139, 8.305], [4.544, 0.043, 5.502], [2.019, 2.098, 11.605], [4.795, 2.056, 12.782], [6.064, 1.292, 12.08], [9.54, 9.304, 9.775], [5.759, 1.071, 6.055], [3.595, 9.379, 7.652], [5.345, 7.974, 12.602], [9.547, 4.572, 11.176], [9.48, 6.137, 7.275], [3.536, 1.58, 11.872], [8.721, 3.647, 7.626], [3.735, 7.748, 5.643], [1.599, 9.358, 10.173], [0.486, 8.895, 6.018], [2.212, 2.328, 9.961], [8.564, 7.273, 11.087], [1.92, 6.02, 6.823], [4.563, 8.34, 8.456], [6.944, 1.323, 15.109], [1.916, 9.595, 5.574], [7.998, 7.889, 13.502], [0.292, 7.362, 5.449], [4.408, 7.285, 11.443], [5.386, 1.436, 15.564], [8.717, 0.44, 6.15], [3.476, 9.358, 6.024], [0.119, 4.393, 5.867], [10.071, 3.192, 6.861], [8.533, 3.52, 11.95], [9.642, 1.796, 6.148], [0.574, 0.648, 8.649], [2.875, 6.813, 11.876], [1.016, 0.851, 11.818], [4.441, 1.653, 14.273], [8.234, 5.179, 7.762], [8.055, 9.925, 11.834], [5.866, 0.78, 7.651], [7.2, 6.218, 20.846], [8.98, 3.581, 13.47], [5.452, 7.331, 20.555], [6.837, 7.329, 17.186], [7.199, 4.844, 22.318], [10.774, 1.94, 16.861], [1.953, 3.554, 21.946], [0.737, 5.848, 13.462], [3.702, 4.845, 22.316], [5.444, 5.684, 16.812], [8.952, 8.804, 21.942], [1.867, 10.024, 18.199], [1.954, 10.059, 20.359], [5.132, 5.843, 11.112], [7.562, 2.102, 16.91], [10.676, 0.766, 18.732], [3.7, 6.218, 20.843], [3.701, 10.094, 22.318], [10.702, 0.971, 20.842], [10.701, 4.847, 22.318], [3.702, 2.404, 22.372], [7.202, 7.654, 22.37], [10.886, 7.23, 17.069], [1.953, 4.808, 20.362], [10.172, 4.448, 14.869], [1.889, 5.763, 16.675], [3.544, 3.373, 18.213], [2.283, 8.263, 17.29], [6.208, 7.763, 15.266], [8.95, 4.809, 20.363], [8.952, 3.554, 21.945], [10.608, 8.758, 18.37], [10.702, 2.406, 22.37], [3.701, 7.653, 22.368], [5.452, 2.082, 20.555], [10.702, 7.657, 22.37], [7.192, 8.844, 18.487], [0.463, 8.152, 15.07], [10.709, 6.024, 18.724], [8.95, 10.058, 20.358], [1.643, 0.574, 16.573], [2.379, 9.273, 12.816], [4.999, 8.172, 17.663], [3.664, 0.348, 18.76], [8.951, 7.333, 20.554], [3.658, 5.919, 18.704], [7.176, 0.821, 18.546], [5.444, 10.032, 18.254], [9.12, 0.641, 16.677], [7.452, 6.087, 18.615], [1.923, 7.554, 13.795], [7.201, 0.968, 20.845], [9.047, 3.277, 16.325], [5.552, 2.721, 16.593], [10.701, 10.097, 22.311], [1.953, 8.804, 21.942], [5.451, 10.056, 20.361], [1.953, 2.085, 20.555], [8.94, 9.842, 18.272], [2.001, 4.563, 18.333], [5.452, 4.806, 20.36], [7.202, 2.404, 22.371], [7.202, 10.095, 22.317], [5.452, 8.802, 21.944], [3.416, 7.109, 14.819], [8.951, 2.085, 20.554], [3.701, 0.968, 20.846], [3.698, 6.878, 16.793], [1.951, 7.334, 20.553], [5.319, 4.267, 18.208], [10.7, 6.219, 20.846], [5.452, 3.553, 21.944], [9.602, 5.759, 16.301], [7.264, 3.55, 18.301], [10.852, 3.421, 18.225], [1.616, 3.507, 12.15], [9.029, 4.697, 18.202], [5.048, 0.128, 16.404], [8.748, 8.309, 16.619], [1.283, 5.379, 11.632], [4.475, 1.944, 9.212], [9.097, 9.239, 14.748]]}, "run_times": ["melt and quench of 2 cells with the learned potential PET-MAD, 64 runs (154 atoms): 2,175 to 4,203 s each on 4 vCPUs (AMD EPYC, Intel Xeon).", "r²SCAN relaxation, 128 runs (154 atoms): 75 to 1,168 s each on 16 vCPUs (AMD EPYC, Intel Xeon).", "HSE06 single point, 4 runs (154 atoms): 345 to 671 s each on 16 vCPUs (AMD EPYC, Intel Xeon)."]}